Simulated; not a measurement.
{"formula": "Na2AgInF6", "space_group": "R3", "property": "spin–orbit splittings at the band edges", "method": {"name": "r²SCAN with spin–orbit coupling", "program": "dft", "known_error": "In our tests on 11 semiconductors with no atom heavier than tellurium, r²SCAN's split-off energies were typically 5% under the measured ones (in Carrier and Wei, arXiv:cond-mat/0403409), while its gaps are usually too narrow, and its spin splittings have had only one test against measurement (Sakano et al., arXiv:1205.3005)."}, "notes": ["The bands, and so the gap, were made self-consistent with spin–orbit coupling, with no atom moved.", "Coordinates of k are in the reciprocal axes of the conventional cell.", "The remaining notes are on the crystal's structure and ground state.", "r²SCAN puts Cu's and Ag's filled d levels too high, so such a compound's gap is typically 1 to 2 eV too narrow, and can close."], "structure": {"cell": {"a": 5.763, "c": 15.151}, "sites": [["Na", "3a", 0, 0, 0], ["Na", "3a", 0, 0, 0.4884], ["Ag", "3a", 0, 0, 0.2119], ["In", "3a", 0, 0, 0.6955], ["F", "9b", 0.0071, 0.3647, 0.4283], ["F", "9b", 0.0191, 0.7324, 0.6054]], "relaxed_in": "r²SCAN", "starting_structure": "a calculated one from the Alexandria database"}, "values": {"r²SCAN_gap_without_the_coupling_eV": 2.58, "r²SCAN_gap_with_the_coupling_eV": 2.48, "valence_top_at": "near k = (0, 0, 0.25)", "conduction_bottom_at": "Γ", "valence_spin_splitting_meV": 21, "valence_spin_splitting_coefficient_α_eV_Å": 0.11, "conduction_spin_splitting_meV": 0, "conduction_spin_splitting_coefficient_α_eV_Å": "under 0.05"}, "ground_state": {"method": "r²SCAN", "program": "dft", "energy_above_hull_meV_per_atom": 22, "magnetic_order": "none"}, "notes_on_the_results": {"notes": ["Without the coupling, neither edge is a threefold level that lies clear of the other bands, so no split-off energy is given.", "Spins at the valence edge: the band's two branches lie 21 meV apart. The edge lies 0.104 Å⁻¹ from Γ, where time reversal makes them meet, and 5.3 meV higher than the band there. Near Γ they part by 2αk, with a linear coefficient α of 0.11 eV Å along [0 0 1] and under 0.05 across it. The spins keep mostly to one axis, along [0 0 1]. Their component along it makes up 100% of their squared length, with each direction of k weighted by its splitting squared. But the spin–orbit field that splits the branches keeps less to one axis than the spins do, since they follow it more fully along some axes than along others. The field's share, which is the largest α² over the sum of α² along α's three principal axes, is 75%, and counts as the overall share. Rashba's pattern makes up 0% of the spins' squared length, with the same weights.", "Spins at the conduction edge: the band's two branches lie within 1 meV of each other. Near Γ they have no splitting that is linear in k, or one with a coefficient under 0.05 eV Å."]}, "run_times": {"this_property": ["r²SCAN+SOC single point with band energies (10 atoms, 4×4×4 k-mesh, with a search for the band edges over many further k-points): 15 s on 16 vCPUs (Intel Xeon)."]}}